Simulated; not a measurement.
{"film": "amorphous In–Ga–Zn oxide (In:Ga:Zn = 1:2:1)", "defect": "one added H", "series": "Added H atoms in amorphous In–Ga–Zn oxide (In:Ga:Zn = 1:2:1), from site to site", "method": "Plane-wave PAW DFT in our DFT code, at the one k-point (¼, ¼, ¼) and at the film's own fixed lattice. r²SCAN found the structures, with the middle of a smooth cutoff at 330 eV in the searches and then at 540 eV. HSE06, DD-PBE0 and HISS are single points at those structures, at 510 eV. DD-PBE0 has 1/ε∞ = 0.287 of exact exchange, by the film's calculated ε∞, and HISS is a double range-separated hybrid. An even number of electrons was relaxed without spin, and then tested for a lower magnetic state in r²SCAN, but in the hybrids only at saddles with a narrow gap. \"HSE06, relaxed\" is no single point, but has each structure converged again in HSE06. At each charge DFT relaxed starting structures about the site, and for a full shell that stayed there a learned potential proposed more. The lowest form at the site was taken, which needn't be the lowest in the cell. Where hops were searched, it then settled, step by step, into any lower minimum that it reaches with its electrons kept, either over less than 0.2 eV or, if that minimum is no hop away, by a way no higher than its lowest hop. Values are for the settled form unless they say otherwise. H was searched throughout one sphere, of radius 3.5 Å about an O, so its forms lie at different places. At +1 it's a hydroxyl. At −1 it was searched as H⁻ on metal, and separately as a hydroxyl beside two electrons that metals trap within 4.2 Å of the H, and a level takes the lower of those in each method unless it says otherwise. That second search mostly began by drawing two metals together as the O between them made way. It had no learned potential, hops or settling, so how fast its form arises is unknown, and charge 0 wasn't started from it. A formation energy has the Fermi level at the conduction edge, counts O from ½O₂ and H from ½H₂ at rest, and has Kumagai and Oba's correction for a charge's images. A level (q/q′) is the Fermi level at which those charges tie. Levels are counted from the same method's conduction edge in the perfect cell, with its atoms at rest, so a negative one is in the gap and a positive one in the band. That edge is at Γ, from a 2×2×2 mesh. Electrons that spread over more than a quarter of the atoms are the band's, and give no value. Atoms' shares and charges, lengths and harmonic wavenumbers are r²SCAN's. A free energy adds the ideal gas and three modes for each atom that comes or goes, and no other change in the film's vibrations or edges. To see whether the glass itself had relaxed, each full shell's form was undone, with any missing O put back in the best of up to 25 holes. A form one hop away wasn't, and may include such a gain. It's the end of one of the lowest few hops, and others may end lower. In, Ga and Zn count as bonded to O within 2.65, 2.35 and 2.5 Å, and to H within 2.45, 2.2 and 2.25. A bond to O is broken or made if it passes that by 0.15 Å on both sides. Coordinates are in Å from the O, the vacant site, the H or the middle of two H.", "film's_making": "The film is modelled by 8 cubic, periodic and stoichiometric cells of 171 atoms, with no surface and no hydrogen of their own. A learned potential cooled each from a melt, at 10 K/ps from 1,900 to 700 K, at no pressure. r²SCAN relaxed the cells to zero pressure, though a cube keeps a shear stress of about 1 GPa, and aged them: it put a vacancy (neutral, and +2) or a proton at each O, or a hydride beside each metal atom, relaxed, undid that and relaxed again, and kept any form that was over 0.04 eV lower with no O–O or metal–metal bond. A wider search can still find lower ones. A sputtered or ALD film isn't made so, and its structure may differ.", "known_errors": "At 34 sites r²SCAN's search was repeated with twice the effort and another seed. Of their 60 forms, 49 kept their energy within 0.05 eV. Seven came out lower, by up to 0.4 eV (about 30% of r²SCAN's gap), and four higher, by up to 0.75. Forms in five compositions were relaxed again in cells eight times as large, in r²SCAN at the lower cutoff and with no new search. Some bare vacancies then gave their electrons to the band, and fell by 0.4 to 1.5 eV (30% of r²SCAN's gap or more), so the small cell can hold forms that a film wouldn't. They were all three neutral ones whose filled level lay within 0.3 eV of the conduction edge, three of 13 from there to 0.7, and seven of nine at +1 within 0.6, but none of 13 deeper forms. With electrons kept at the defect, 39 levels moved by 0.05 eV (root mean square; 4% of that gap), and 81 formation energies by 0.06, but 20 others, in which more than five atoms move over 0.5 Å, by 0.18 (15%). At the same structures, 16 r²SCAN levels differed in VASP by 0.04 eV, and 40 formation energies by 0.07 (root mean squares; 3 and 5% of the gap). From each method's conduction edge, 29 levels lay on average 0.57 eV higher in r²SCAN than in the RPA with G₀W₀'s edge, and 0.40 higher in HSE06 (19 and 14% of G₀W₀'s gap). DD-PBE0's and HISS's differed from the RPA's by 2 and 5% of it (root mean squares), though their gaps are 17% wider. Those tests were made before the hydroxyl was searched at −1. With about twice the starts its energy stayed within 0.05 eV at 17 of 24 sites, fell at six, by up to 0.3 eV (about 25% of r²SCAN's gap), and rose at one, by 0.4. A site then also starts from the whole cell's other minima, which lowered about one in eight, by a median of 0.3 eV and up to 1.2. Others may be missed by as much. In cells eight times as large, 20 forms with two electrons trapped beside one H were relaxed again too. Five of the nine whose filled level lay over r²SCAN's conduction edge or within 0.3 eV of it gave them to the band, but none of 11 deeper ones. With their electrons kept, their levels moved by 0.05 eV (root mean square; 3% of r²SCAN's gap). With the hydroxyl, 13 r²SCAN levels differed in VASP by 0.02 eV (2% of the gap), and 11 lay on average 0.57 eV over the RPA's, HSE06's 0.36 over, DD-PBE0's 0.04 under and HISS's 0.06 over (19, 12, 1 and 2% of G₀W₀'s gap). The correction for images puts its whole charge at the H, which by a model of two point charges lowers its level by about 0.02 eV.", "lab_check": "We found no measured thermodynamic level or formation energy of this defect in an amorphous film, so those and their trends with composition are unchecked. r²SCAN and HSE06 make H a shallow donor in crystalline ZnO, In₂O₃ and β-Ga₂O₃, as H or muonium is observed to be, while DD-PBE0 and HISS put its (+1/−1) level 0.3 eV under β-Ga₂O₃'s conduction edge. In dense amorphous InGaZnO₄ each method makes the lowest H⁺ stabler than the lowest H⁻ up to the conduction edge, in all eight cells, and in HSE06 no neutral atom was stable at any of 58 sites, as measured carriers and muons imply. A hydroxyl beside two trapped electrons, which was searched after that check, is stabler than the cell's lowest H⁺ at the edge in one of them in DD-PBE0 and HISS, and in none in r²SCAN or HSE06. With no bar set, H⁻'s filled level there (at the 50 or so sites where it stood out from the valence band) was on average 27% shallower in HSE06 than a measured state that grows with H but may be OH's, and 3 to 6% deeper in HISS and DD-PBE0. Five of hydrogen's harmonic wavenumbers in crystalline ZnO and In₂O₃ were 5.3% from measured ones in r²SCAN (root mean square, with the stretches' anharmonicity taken out), which just misses our bar of 5%. HSE06's gap of amorphous InGaZnO₄ is 21% under measured ones, and DD-PBE0's and HISS's are 8 to 9% over.", "cell": {"atoms": "In18 Ga36 Zn18 O99", "side_Å": 13.02, "film's_density_g/cm³": 5.66}, "site": "cell 6, site 138, an O that was chosen at random, apart from its cell's others", "cell's_gap_eV": {"r²SCAN": 1.63, "HSE06": 2.75, "DD-PBE0": 3.81, "HISS": 3.72, "HSE06, relaxed": 2.82}, "calculated_static_permittivity_in_the_correction": 12.2, "charges": [{"charge": "+1", "starting_structures": "56, of which 9 went to another place or bonding", "hydrogen_is": "a hydroxyl", "hydrogen": [{"nearest_O_Å": 1.016, "next_O_Å": 1.58, "between_those_O_Å": 2.54, "nearest_O's_metals": "Ga at 1.87 Å (4 O), Ga at 1.89 Å (5 O)", "Bader_charge_e": 0.63}], "from_the_chosen_site_Å": 3.19, "film's_change": {"furthest_move": "Ga by 0.42 Å", "bonds_broken": "1 Ga–O"}, "atoms_within_3.5_Å_xyz": "H 0.00 0.00 0.00; O 0.82 -0.55 0.22; O -1.13 0.60 -0.92; Ga 0.55 -2.08 -0.82; Ga 1.48 -0.72 1.99; In 0.22 0.94 -2.52; O 1.87 1.48 -1.29; O 0.34 2.58 0.96; O 0.04 -1.30 -2.46; Ga 1.97 1.99 0.46; O -1.08 -2.64 -0.22; O 0.13 0.24 2.93; In -1.32 2.65 -0.44; In -2.18 -1.13 -1.79; Ga -0.54 1.91 2.45; O -2.14 1.91 1.43; O 2.58 0.86 1.76; Ga -3.03 0.34 1.18; Zn -1.28 -2.49 1.74; O 0.59 -2.41 2.26", "H's_wavenumbers_cm⁻¹": [2731, 1229, 974], "formation_energy_eV": {"r²SCAN": -0.92, "HSE06": -0.71, "DD-PBE0": -0.28, "HISS": -0.38, "HSE06, relaxed": -0.69}, "of_which_the_images'_correction_in_r²SCAN_eV": 0.13, "to_add_for_a_free_energy_eV": {"for its H, against 0.05 bar of H₂": {"100 °C": 0.42}}}, {"charge": "0", "searched_without": "any start from the hydroxyl beside trapped electrons, which with one electron may be a form too, and the lowest", "starting_structures": "2, of which 1 trapped their charge elsewhere in the film and 1 gave electrons to the conduction band", "no_form": "r²SCAN found none here, and the hybrids weren't tried."}, {"charge": "−1", "searched_as": "H⁻ on metal", "starting_structures": "45, of which 10 went to another place or bonding and 9 gave electrons to the conduction band", "hydrogen_is": "H on metal", "hydrogen": [{"nearest_O_Å": 2.506, "its_metals": "Ga at 1.60 Å (4 O), In at 2.08 Å (5 O)", "Bader_charge_e": -0.43}], "from_the_chosen_site_Å": 3.09, "film's_change": {"furthest_move": "O by 1.60 Å", "move_over_0.5_Å": "2 O and 1 In", "bonds_broken": "1 In–O and 1 Ga–O", "bonds_made": "1 In–O and 2 Ga–O"}, "atoms_within_3.5_Å_xyz": "H 0.00 0.00 0.00; Ga -0.92 -1.24 -0.40; In 0.37 1.97 0.57; O -1.65 -0.01 -1.88; O -0.20 1.07 2.30; O 0.08 -2.58 0.54; O 2.56 -0.90 0.36; O 1.94 1.92 -0.82; Zn 1.47 -1.78 1.68; O 1.01 -1.89 -2.13; O -0.95 2.72 -0.95; O -2.53 -1.60 0.55; Zn -0.36 0.78 -3.33; Zn 3.32 0.89 0.21; Ga 2.65 -1.96 -1.12", "H's_wavenumbers_cm⁻¹": [1808, 787, 627], "formation_energy_eV": {"r²SCAN": 1.42, "HSE06": 1.37, "DD-PBE0": 0.95, "HISS": 1.16, "HSE06, relaxed": 1.33}, "of_which_the_images'_correction_in_r²SCAN_eV": 0.12, "a_lower_form_one_hop_away": {"hop": "from H on metal to a hydroxyl", "barrier_in_r²SCAN_eV": 0.8, "formation_energy_eV": {"r²SCAN": 0.93, "HSE06": 0.8, "DD-PBE0": 0.39, "HISS": 0.7, "HSE06, relaxed": 0.76}}, "to_add_for_a_free_energy_eV": {"for its H, against 0.05 bar of H₂": {"100 °C": 0.31}}}, {"charge": "−1", "searched_as": "a hydroxyl beside two trapped electrons", "starting_structures": "91, of which 25 gave electrons to the conduction band, 18 went to another place or bonding and 4 trapped their charge elsewhere in the film", "hydrogen_is": "a hydroxyl", "hydrogen": [{"nearest_O_Å": 0.994, "next_O_Å": 1.67, "between_those_O_Å": 2.65, "nearest_O's_metals": "In at 2.20 Å (5 O), In at 2.20 Å (6 O), Ga at 2.29 Å (5 O)", "Bader_charge_e": 0.62}], "trapped_electrons": {"in_a_bond_whose_level_is_mixed_with_r²SCAN's_highest_valence_state,_or_lies_under_it": "In with 3 O (and gains 0.94 e), Zn with 3 O (and gains 0.24 e)", "closest_of_those_metals": "In–Zn at 2.64 Å, against 4.86 in the perfect film"}, "from_the_chosen_site_Å": 3.01, "film's_change": {"furthest_move": "In by 2.71 Å", "move_over_0.5_Å": "1 In, 2 O, 2 Zn and 2 Ga", "bonds_broken": "4 In–O, 1 Ga–O and 3 Zn–O", "bonds_made": "2 In–O, 1 Ga–O and 1 Zn–O"}, "atoms_within_3.5_Å_xyz": "H 0.00 0.00 0.00; O -0.89 0.32 -0.31; O 1.38 -0.86 0.40; In -0.73 2.51 -0.26; In -1.72 -1.36 -1.46; O 0.41 -1.77 -1.96; Ga 0.82 -2.53 -0.27; Ga -2.51 0.24 1.31; O 0.78 2.47 1.21; O 2.43 1.37 -1.00; O -0.88 -2.83 0.25; Ga 1.88 -0.82 2.18; O -1.77 1.90 1.64; In 2.69 -0.68 -1.38; O 0.59 0.24 3.11; Ga 2.43 1.94 0.76; Ga -0.19 1.87 2.67; O -3.21 -0.84 -0.05; O -2.17 -1.12 2.51", "H's_wavenumbers_cm⁻¹": [3132, 1165, 914], "trapped_electrons'_Kohn–Sham_level_eV": {"HSE06": -1.86, "DD-PBE0": -2.83, "HISS": -2.49, "HSE06, relaxed": -1.9}, "formation_energy_eV": {"r²SCAN": 0.8, "HSE06": 0.51, "DD-PBE0": 0.12, "HISS": 0.35, "HSE06, relaxed": 0.48}, "of_which_the_images'_correction_in_r²SCAN_eV": 0.02, "relaxed_at_+1,_in_r²SCAN_at_the_lower_cutoff": {"over_the_form_given_at_+1_eV": 0.34, "film's_furthest_atom_from_its_first_place_Å": 1.16}}], "level_(+1/−1)_from_the_conduction_edge_eV": {"r²SCAN": 0.86, "HSE06": 0.61, "DD-PBE0": 0.2, "HISS": 0.37, "HSE06, relaxed": 0.58}, "that_level_with_each_form_at_−1_eV": {"searched as H⁻ on metal": {"r²SCAN": 1.17, "HSE06": 1.04, "DD-PBE0": 0.61, "HISS": 0.77, "HSE06, relaxed": 1.01}, "searched as a hydroxyl beside two trapped electrons": {"r²SCAN": 0.86, "HSE06": 0.61, "DD-PBE0": 0.2, "HISS": 0.37, "HSE06, relaxed": 0.58}}, "that_level_with_the_lower_forms_one_hop_away_eV": {"r²SCAN": 0.86, "HSE06": 0.61, "DD-PBE0": 0.2, "HISS": 0.37, "HSE06, relaxed": 0.58}, "stable_charge_at_the_conduction_edge,_before_any_hop": {"r²SCAN": "+1", "HSE06": "+1", "DD-PBE0": "+1", "HISS": "+1", "HSE06, relaxed": "+1"}, "those_methods_agree_on_it": true, "notes": ["In the first form at −1, the film doesn't go back once the defect is undone, but in r²SCAN stays 1.19 eV over where it began.", "In the second form at −1, the film doesn't go back once the defect is undone, but in r²SCAN stays 0.29 eV over where it began."], "note_on_the_runs": "A run of rough relaxations has up to four, with the time of all and the steps of the longest.", "run_times": ["rough r²SCAN relaxations of a search, in our DFT code, 33 runs (171 to 172 atoms): 49 to 568 s each on 8 vCPUs (AMD EPYC).", "relaxations with a learned potential, and not DFT, 2 runs (172 atoms): 7 to 8 s each on one shared H100.", "r²SCAN relaxation and single point, in our DFT code, 6 runs (171 to 172 atoms): 193 to 348 s each on 8 vCPUs (AMD EPYC, Intel Xeon).", "single points in HSE06, DD-PBE0, HISS, with the search for lower states, in our DFT code, 3 runs (171 to 172 atoms): 39 to 55 s each on one H200.", "HSE06 relaxation and single point, in our DFT code, 3 runs (171 to 172 atoms): 23 to 47 s each on one H200.", "r²SCAN force constants by finite differences, in our DFT code, 3 runs (172 atoms): 239 to 590 s each on 8 vCPUs (AMD EPYC, Intel Xeon).", "the molecule H₂ in each method, in our DFT code (2 atoms): 43 s on one H200.", "rough r²SCAN relaxations of a search, in our DFT code, 26 runs (171 to 172 atoms): 169 to 2,920 s each on 4 vCPUs (AMD EPYC, Intel Xeon).", "single points in HSE06, DD-PBE0, HISS, with the search for lower states, in our DFT code (172 atoms): 59 s on one H100.", "HSE06 relaxation and single point, in our DFT code (172 atoms): 34 s on one H100.", "single points in r²SCAN, HSE06, DD-PBE0, HISS, with the search for lower states, in our DFT code (171 atoms): 139 s on one H200.", "single points in HSE06, with the search for lower states, in our DFT code (171 atoms): 38 s on one H200."]}